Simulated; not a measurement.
{"formula": "ScVRu", "space_group": "Cmcm", "property": "electric field gradients and quadrupole couplings", "method": {"name": "r²SCAN", "program": "dft", "known_error": "In our tests on 74 crystals, none a known magnet or with a U, 83 quadrupole couplings lay typically 10% from the measured ones, but small ones can be far off, and in four salts with nearly degenerate d orbitals Fe's Mössbauer splittings were mostly 1.6 to 3 times too large."}, "notes": ["The gradients are for atoms at rest. Vzz is the tensor's principal value of largest size. A coupling is the size of eQVzz/h, for the isotope's tabulated quadrupole moment Q (Stone, IAEA, INDC(NDS)-0833, 2021).", "The gradients are those of the magnetic state, whose order, uneven filling of the orbitals or slight distortion can give a site a gradient or an asymmetry that the structure's symmetry forbids. Where it makes a site's atoms differ, the largest is given. An NQR line leaves out the hyperfine field of that order, which would split it.", "The remaining notes are on the crystal's structure and ground state.", "r²SCAN can give a metal moments that are too large, or that the real one lacks, and can choose the wrong order."], "caution": "Some of these results are doubtful; see the notes after them.", "structure": {"cell": {"a": 3.133, "b": 13.71, "c": 4.417}, "sites": [["Sc", "4c", 0, 0.0812, 0.25], ["V", "4c", 0, 0.7628, 0.25], ["Ru", "4c", 0, 0.4056, 0.25]], "relaxed_in": "r²SCAN", "starting_structure": "a calculated one from the Alexandria database"}, "values": {"sites": {"Sc": {"Vzz_1e21_V_per_m2": -1.59, "asymmetry": 0.41, "isotope": "45Sc", "quadrupole_coupling_size_MHz": 8.44, "highest_NQR_line_MHz": 1.78}, "V": {"Vzz_1e21_V_per_m2": -1.23, "asymmetry": 0.18, "Vzz_axis": "at 66° to its shortest bond (to Ru)", "isotope": "51V", "quadrupole_coupling_size_MHz": 1.55, "highest_NQR_line_MHz": 0.331}, "Ru": {"Vzz_1e21_V_per_m2": -2.46, "asymmetry": 0.32, "isotope": "101Ru", "quadrupole_coupling_size_MHz": 27.3, "highest_NQR_line_MHz": 8.03}}}, "ground_state": {"method": "r²SCAN", "program": "dft", "energy_above_hull_meV_per_atom": 89, "magnetic_order": "antiferromagnetic"}, "notes_on_the_results": {"notes": ["By Löwdin's projections, V's d orbitals hold 3.89 electrons, and dxy + dx²−y² − (dxz + dyz)/2 − dz² is +0.02, with z along the axis of Vzz. These counts move charge from anions to cations, so they compare only between sites with like neighbours, and to about 0.03 electron. A positive imbalance makes Vzz more positive, but uneven p orbitals, which aren't counted, often outweigh it.", "At Sc and Ru, a coarser mesh of k-points may change the gradient by up to a quarter, or by 0.04 × 10²¹ V/m² where it is small.", "The remaining notes are on the crystal's structure and ground state.", "In its magnetic order, a distortion strains the crystal by up to 0.6% and shifts atoms by up to 0.02 Å, which is averaged out in the structure that is given."]}, "run_times": {"this_property": ["r²SCAN single point with electric field gradients, 2 runs (12 atoms, spin-polarised): 65 s (448 k-points) and 86 s (1,008 k-points) on 16 vCPUs (Intel Xeon).", "r²SCAN single point (12 atoms, 480 k-points, spin-polarised): 59 s on 16 vCPUs (Intel Xeon).", "Together these used 56 vCPU-minutes."]}}